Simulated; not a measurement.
{"material": "ZnO with Cd on 4.17% of the cation sites, stress-free", "series": ["ZnO with 2 X on cation sites, in a cell of 48 formula units, stress-free: the element X changes", "Wurtzites with 2 Cd on cation sites, in a cell of 48 formula units, stress-free: the host changes", "ZnO with n Cd on cation sites, in a cell of 48 formula units, stress-free: the number n changes"], "method": "Plane-wave PAW DFT in our DFT code, with static nuclei, in a neutral periodic cell of 48 formula units, Zn46Cd2O48. Structures were searched with the learned potential PET-MAD, which also proposed the steps, and relaxed on r²SCAN+rVV10's forces at the k-point (¼, ¼, ¼). Values in r²SCAN, PBEsol and LDA are each relaxed again in that functional, on its own lattice, and HSE06's are single points on the r²SCAN+rVV10 structures. Energies, gaps and charges are taken on four k-points that include Γ, after a search for lower electronic states, which also tries spin in the main method, and in the others if the gap is narrow. A gap is between the last filled and the first empty level there, a defect's included. The smooth cutoff is centred at 570 eV, or 510 eV in HSE06. The cell's size and c/a are free, and it keeps its hexagonal shape. The cations are in one fixed quasi-random arrangement. Coordinations are Hoppe's effective ones, with their weighted bond lengths. The dopants' and vacancies' sites aren't searched again in the reversed state, so it can differ in energy. Uniform reversal is a climbing elastic band on which the columns of atoms along c are held in step. The atoms are otherwise free. A barrier is its top over the starting state. That top wasn't tested for a second unstable direction, so a lower way may lie beside it. The polarisation is half the charge that a reversal moves along c, by Berry phases. Those phases, and the images' and the reversed state's energies, are at (¼, ¼, ¼). The steepest slope is the field along c at which the band's own path would run downhill throughout. Nothing is relaxed in a field, so it only estimates the intrinsic coercive field. Real films switch by nuclei and moving walls, at lower fields. The free path holds no atoms, and its barrier depends on the cell's size. It was searched with PET-MAD, on which its way between the saddles rests. The other methods have only the saddle that is highest in the main one.", "known_errors": ["The checks against measurements give mean differences, for r²SCAN+rVV10 unless another method is named. Our marks were set beforehand. A value's is in brackets, and changes between compositions or stresses have to be within 50% of their size, with 80% going the right way.", "The polarisation, against the remanent one of AlScN, AlBN, AlYN, AlGdN, GaScN and ZnMgO films: 7% off on 15 values (mark 10%); the changes are 37% off; 6 of 6 go the right way. This met our marks.", "The steepest slope of a uniform reversal's energy against its polarisation, in stress-free cells, against alloy films' coercive fields: 4.0 times as large on 9 values (mark 50%). This missed our marks. In clamped AlScN it's 6 times. Films switch by nuclei and moving walls.", "That slope's relative changes, against those of coercive fields: the changes are 39% off; 12 of 14 go the right way. This met our marks.", "Barriers have no measured values. Other dopants weren't checked, nor the effects of vacancies.", "VASP's r²SCAN+rVV10 differs by 1% on 6 barriers (of 228 meV per formula unit on average).", "In undoped crystals, on 24 barriers (of 409 meV per formula unit on average), the differences from the RPA are 3% for r²SCAN+rVV10, 4% for r²SCAN, 8% for PBEsol, 4% for LDA and 2% for HSE06.", "The free path is searched twice, the second time harder, and the lower sound one is kept. ", "Our DFT code warns that the Berry phases' mesh is coarse, but 2×2×4 k-points changed 7 polarisations by 0.2% at most.", "Another quasi-random arrangement of the dopants changed 12 uniform barriers by 4% on average, and 19 meV per formula unit at most."], "starting_state": {"r²SCAN+rVV10": {"a_A": 3.24, "c_A": 5.217, "c_over_a": 1.61, "mean_u": 0.3798, "least_and_most_buckling_of_a_column_A": [0.52, 0.64], "volume_per_cation_site_A3": 23.72, "by_element": {"Zn": {"coordination": 4.0, "bond_A": 1.968, "bader_charge_e": 1.29}, "Cd": {"coordination": 4.0, "bond_A": 2.164, "bader_charge_e": 1.21}, "O": {"coordination": 4.0, "bond_A": 1.972, "bader_charge_e": -1.29}}}, "gap_eV": {"r²SCAN+rVV10": 1.12, "HSE06": 2.46}}, "uniform_reversal": {"by the layered hexagonal structure": {"motion": "Each buckled layer flattens, and buckles the other way.", "barrier_meV_per_formula_unit": {"r²SCAN+rVV10": 106.9, "r²SCAN": 118.1, "PBEsol": 120.7, "LDA": 123.3, "HSE06": 131.0}, "polarisation_uC_per_cm2": {"r²SCAN+rVV10": 84.5, "r²SCAN": 83.9, "PBEsol": 84.8, "LDA": 87.4}, "steepest_slope_as_a_field_there_and_back_MV_per_cm": {"r²SCAN+rVV10": [17.8, 17.8], "r²SCAN": [19.0, 19.0], "PBEsol": [19.0, 19.0], "LDA": [20.2, 20.1]}, "reversed_state's_energy_meV_per_formula_unit": {"r²SCAN+rVV10": 0.0, "r²SCAN": 0.0, "PBEsol": 0.0, "LDA": 0.0}, "r²SCAN+rVV10": {"anions'_mean_travel_against_the_cations_A": 1.254, "effective_charge_of_an_anion_over_that_travel_e": -2.0, "images": {"charge_switched_uC_per_cm2": [0.0, 6.6, 14.5, 24.3, 37.2, 55.6, 82.5, 110.9, 131.2, 144.6, 154.4, 162.4, 169.0], "energy_meV_per_formula_unit": [0.0, 7.3, 26.1, 51.7, 78.8, 100.4, 107.4, 101.9, 79.7, 52.1, 26.4, 7.5, 0.0], "largest_force_left_eV_per_A": 0.04}}, "top": {"r²SCAN+rVV10": {"a_A": 3.427, "c_A": 4.467, "c_over_a": 1.303, "mean_u": 0.4976, "least_and_most_buckling_of_a_column_A": [0.01, 0.01], "volume_per_cation_site_A3": 22.72, "by_element": {"Zn": {"coordination": 4.4, "bond_A": 2.024, "bader_charge_e": 1.31}, "Cd": {"coordination": 4.8, "bond_A": 2.204, "bader_charge_e": 1.24}, "O": {"coordination": 4.4, "bond_A": 2.029, "bader_charge_e": -1.31}}}, "gap_eV": {"r²SCAN+rVV10": 1.36, "HSE06": 2.63}}}}, "lowest_free_path_found": {"search": "PET-MAD relaxed 10 paths, towards 1 reversed state. The one that was kept, by its r²SCAN+rVV10 top, began as the route by the layered hexagonal structure, taken by single columns. It has 19 high summits in PET-MAD, of which r²SCAN+rVV10 refined 2.", "barrier_meV_per_formula_unit": {"r²SCAN+rVV10": 64.5, "r²SCAN": 58.9, "PBEsol": 56.7, "LDA": 64.3, "HSE06": 51.7}, "r²SCAN+rVV10": {"barrier_eV_per_cell": 3.1, "barrier_over_the_lowest_uniform_one": 0.6, "columns_at_the_top": {"under a fifth of the way": 10, "on their way": 1, "over four fifths of the way": 13}}, "top": {"r²SCAN+rVV10": {"a_A": 3.263, "c_A": 5.26, "c_over_a": 1.612, "mean_u": 0.5172, "least_and_most_buckling_of_a_column_A": [-0.66, 0.66], "volume_per_cation_site_A3": 24.25, "by_element": {"Zn": {"coordination": 3.9, "bond_A": 1.965, "bader_charge_e": 1.29}, "Cd": {"coordination": 4.0, "bond_A": 2.163, "bader_charge_e": 1.22}, "O": {"coordination": 3.9, "bond_A": 1.969, "bader_charge_e": -1.29}}}, "gap_eV": {"r²SCAN+rVV10": 1.12, "HSE06": 2.47}}}, "changes": {"from": "ZnO, stress-free", "the barrier to uniform reversal by the layered hexagonal structure, in meV per formula unit": {"r²SCAN+rVV10": -0.7, "r²SCAN": -0.7, "PBEsol": -1.0, "LDA": -1.1, "HSE06": -0.2, "methods_agree_on_the_sign": "too close to tell"}, "the barrier on the lowest free path found, in meV per formula unit": {"r²SCAN+rVV10": -2.4, "r²SCAN": -3.0, "PBEsol": -3.1, "LDA": -2.9, "HSE06": -4.0, "methods_agree_on_the_sign": "yes"}, "the polarisation that reverses by the layered hexagonal structure, in μC/cm²": {"r²SCAN+rVV10": -0.9, "r²SCAN": -1.0, "PBEsol": -0.8, "LDA": -0.9, "methods_agree_on_the_sign": "yes"}}, "r²SCAN+rVV10_structure_at_the_top_by_the_layered_hexagonal_structure": {"cell_A": [[10.282, 0.0, 0.0], [0.0, 11.872, 0.0], [0.0, 0.0, 8.935]], "fractional_positions": {"Zn": "0.0007 0.0008 0.9698; 0.1660 0.2517 0.9698; 0.0021 0.1672 0.2196; 0.1661 0.4183 0.2199; 0.9976 0.0015 0.4711; 0.1633 0.2550 0.4712; 0.0007 0.1669 0.7215; 0.1662 0.4180 0.7212; 0.9993 0.4998 0.9695; 0.1663 0.7485 0.9696; 0.0024 0.6652 0.2201; 0.1642 0.9141 0.2179; 0.9979 0.4995 0.4716; 0.1647 0.7447 0.4714; 0.9993 0.6659 0.7212; 0.1645 0.9145 0.7227; 0.3323 0.0006 0.9700; 0.5001 0.2499 0.9698; 0.3314 0.1699 0.2182; 0.4971 0.4134 0.2200; 0.5030 0.2533 0.4711; 0.3327 0.1697 0.7226; 0.4998 0.4167 0.7212; 0.3334 0.4995 0.9696; 0.4978 0.7506 0.9680; 0.3299 0.6650 0.2198; 0.5002 0.9199 0.2179; 0.3334 0.4994 0.4715; 0.4999 0.7467 0.4732; 0.3330 0.6657 0.7213; 0.5021 0.9161 0.7229; 0.6670 0.0010 0.9697; 0.8339 0.2487 0.9700; 0.6666 0.1673 0.2195; 0.8367 0.4117 0.2199; 0.6701 0.0017 0.4714; 0.8338 0.2484 0.4710; 0.6666 0.1672 0.7216; 0.8340 0.4149 0.7212; 0.6673 0.4969 0.9684; 0.8356 0.7522 0.9684; 0.8353 0.9220 0.2198; 0.6686 0.4969 0.4730; 0.8357 0.7525 0.4731; 0.6677 0.6660 0.7215; 0.8337 0.9182 0.7215", "Cd": "0.3325 0.0007 0.4703; 0.6675 0.6660 0.2204", "O": "0.0020 0.0025 0.2175; 0.1656 0.2522 0.2179; 0.0011 0.1670 0.4703; 0.1651 0.4200 0.4685; 0.0007 0.0009 0.7210; 0.1656 0.2518 0.7207; 0.0006 0.1672 0.9683; 0.1665 0.4180 0.9701; 0.9989 0.4997 0.2184; 0.1665 0.7485 0.2178; 0.9979 0.6642 0.4712; 0.1522 0.9079 0.4687; 0.9994 0.4994 0.7203; 0.1665 0.7485 0.7207; 0.9994 0.6657 0.9676; 0.1655 0.9150 0.9696; 0.3310 0.0021 0.2102; 0.4995 0.2480 0.2179; 0.3326 0.1824 0.4701; 0.5006 0.4187 0.4707; 0.3325 0.0005 0.7282; 0.5009 0.2501 0.7207; 0.3325 0.1686 0.9682; 0.4990 0.4165 0.9680; 0.3336 0.4994 0.2200; 0.4857 0.7568 0.2174; 0.3331 0.6656 0.4712; 0.5143 0.9098 0.4707; 0.3331 0.4992 0.7187; 0.4991 0.7495 0.7214; 0.3327 0.6652 0.9675; 0.5009 0.9173 0.9677; 0.6670 0.0011 0.2176; 0.8349 0.2467 0.2202; 0.6664 0.1672 0.4687; 0.8343 0.4145 0.4707; 0.6672 0.0014 0.7211; 0.8335 0.2487 0.7185; 0.6669 0.1675 0.9699; 0.8345 0.4148 0.9680; 0.6674 0.4842 0.2180; 0.8478 0.7588 0.2195; 0.6691 0.6646 0.4789; 0.8335 0.9181 0.4709; 0.6675 0.4980 0.7209; 0.8345 0.7517 0.7195; 0.6676 0.6662 0.9609; 0.8335 0.9182 0.9679"}}, "run_times": ["one route's r²SCAN+rVV10 relaxations and elastic bands in our DFT code, with starts and steps from PET-MAD (96 atoms): 816 s on 8 vCPUs (Intel Xeon).", "a search for paths with PET-MAD, and its r²SCAN+rVV10 saddles in our DFT code, 2 runs (96 atoms): 1,754 to 3,227 s each on 16 vCPUs (AMD EPYC, Intel Xeon).", "r²SCAN+rVV10 single points in our DFT code, with a search for lower electronic states and Bader charges (96 atoms): 691 s on 8 vCPUs (Intel Xeon).", "the phases, bands and saddle relaxed again in r²SCAN, in our DFT code, with steps from PET-MAD (96 atoms): 532 s on 8 vCPUs (Intel Xeon).", "r²SCAN single points in our DFT code, with a search for lower electronic states (96 atoms): 381 s on 8 vCPUs (Intel Xeon).", "the phases, bands and saddle relaxed again in PBEsol, in our DFT code, with steps from PET-MAD (96 atoms): 321 s on 8 vCPUs (Intel Xeon).", "PBEsol single points in our DFT code, with a search for lower electronic states (96 atoms): 492 s on 8 vCPUs (Intel Xeon).", "the phases, bands and saddle relaxed again in LDA, in our DFT code, with steps from PET-MAD (96 atoms): 601 s on 8 vCPUs (Intel Xeon).", "LDA single points in our DFT code, with a search for lower electronic states (96 atoms): 247 s on 8 vCPUs (Intel Xeon).", "HSE06 single points in our DFT code, with a search for lower electronic states (96 atoms): 2,448 s on 16 vCPUs (AMD EPYC 9755).", "r²SCAN+rVV10 single points in our DFT code, with a search for lower electronic states and Berry phases (96 atoms): 185 s on 8 vCPUs (AMD EPYC).", "r²SCAN single points in our DFT code, with a search for lower electronic states and Berry phases (96 atoms): 206 s on 8 vCPUs (Intel Xeon).", "PBEsol single points in our DFT code, with a search for lower electronic states and Berry phases (96 atoms): 401 s on 8 vCPUs (Intel Xeon).", "LDA single points in our DFT code, with a search for lower electronic states and Berry phases (96 atoms): 191 s on 8 vCPUs (AMD EPYC)."]}